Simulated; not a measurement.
{"formula": "Zn8TeSe7", "space_group": "F-43m", "property": "point defect", "of": {"defect": "Se vacancy", "site": ["Se", "24g", 0.5005, 0.25, 0.25]}, "method": {"name": "DD-RSH-CAM supercell at one k-point, with the atoms relaxed from where r²SCAN left them after a search in PBEsol, and corrected for its size, with r²SCAN's changes of energy in a larger supercell of 128 atoms", "program": "VASP 6.6.1, with our DFT code for the band gap and the permittivities, and pydefect 0.10.1 for the correction", "known_error": "Seven anion vacancies' levels were 0.2 eV from measured ones on average; those tests had no larger supercell and no relaxation in the hybrid."}, "notes": ["An element's sites are numbered in the order in which the structure lists them.", "The remaining notes are on the crystal's structure and ground state.", "The gap in r²SCAN is typically 20 to 30% too narrow, by our tests.", "With spin–orbit coupling a gap in r²SCAN is usually too narrow, so it needn't be nearer the real one than the gap without."], "caution": "Some of these results are doubtful; see the notes after them.", "values": {"stable_charges": null, "transition_levels": null}, "structure": {"cell": {"a": 11.449}, "sites": [["Zn", "16e", 0.1299, 0.1299, 0.1299], ["Zn", "16e", 0.6247, 0.6247, 0.6247], ["Te", "4a", 0, 0, 0], ["Se", "4b", 0.5, 0.5, 0.5], ["Se", "24g", 0.5005, 0.25, 0.25]], "relaxed_in": "r²SCAN", "starting_structure": "an ordered model of a disordered alloy, made by putting other elements into a structure from the Materials Project or the Crystallography Open Database and relaxing it with the learned potential PET-OMat"}, "ground_state": {"method": "r²SCAN", "program": "our DFT code", "energy_above_hull_meV_per_atom": 13, "magnetic_order": "none"}, "notes_on_the_results": {"notes": ["Charges from +2 to 0 were calculated, in a supercell of 64 atoms whose images lie 11.4 Å apart. There, at one mean-value k-point, away from Γ, VASP relaxed 14 defect structures with PBEsol, and then, with r²SCAN, the best at each charge that the defect held. A relaxation stops, often at its first step in the second functional, once it is predicted to gain under 4 meV more in the first or 8 meV in the second, and that gain is counted. One that runs out of steps may have up to 50 meV left. The size correction (after Kumagai and Oba) uses a static permittivity of 9.7. Each of two sites of Se had its own search through the charges. The numbers here are for the site Se2, on which the defect costs least in r²SCAN, to within 0.1 eV, in mid-gap.", "VASP then relaxed the perfect cell and three of the defect's structures in DD-RSH-CAM, on the same lattice. The perfect cell's atoms moved by up to 0.05 Å, which gained 0.17 eV, and the defect's structures were given the same moves beforehand. The valence-band top is the perfect cell's highest level, moved by r²SCAN's step from its k-point to the true top. The gap of 2.52 eV is DD-RSH-CAM's by our DFT code on r²SCAN's structure, less the 0.18 eV by which relaxing narrowed it at the cell's k-point. These values leave out spin–orbit coupling, which narrows the ground state's gap by 0.16 eV. DD-RSH-CAM's share of exact exchange falls from 100% at short range to 15% at long range, which is the inverse of the crystal's electronic permittivity, and is half way between at 0.4 Å.", "With r²SCAN, VASP also relaxed the states that are stable or nearly so in a larger supercell, of 128 atoms whose images lie 16.2 Å apart, and corrected them likewise. That changed their energies by −0.02 eV at +2, −0.03 eV at +1 and −0.05 eV at 0. DD-RSH-CAM wasn't run in that cell, and its energies at those charges are given the same changes.", "Its levels in DD-RSH-CAM aren't settled, since the perfect crystal itself gains 0.44 eV in that hybrid, on r²SCAN's lattice, by the distortion that the defect sets off.", "Counting from the valence-band top, the study from r²SCAN's energies, in HSE06's gap of 2.1 eV, has (+2/0) at 1.09 eV. That puts (+2/0) 1.04 eV below HSE06's conduction-band bottom.", "These further numbers aren't settled. By DD-RSH-CAM's own states, at +2, +1 and 0, (+2/0) lies 1.17 eV below the conduction-band bottom."]}, "run_times": {"this_property": ["Our DFT code, r²SCAN DFPT permittivity and Born charges with their ground state (16 atoms, 4×4×4 k-mesh, 4×4×4 k-mesh for the density and further k-points of its own for the field's response): 33 s on 16 vCPUs (AMD EPYC).", "Our DFT code, RPA@r²SCAN dielectric matrix at one q-point with its ground state (16 atoms, 1 k-point, 1,565 empty bands, 150 eV screening cutoff): 30 s on 16 vCPUs (AMD EPYC).", "Our DFT code, DD-RSH-CAM single point (16 atoms, 3×3×3 k-mesh): 50 s on 16 vCPUs (AMD EPYC).", "Our DFT code, DD-RSH-CAM's screened stand-in single point with band energies (16 atoms, 3×3×3 k-mesh, bands at 1 k-point): 68 s on 16 vCPUs (AMD EPYC).", "Our DFT code, r²SCAN single point (16 atoms, 3×3×3 k-mesh): 9 s on 4 vCPUs (Intel Xeon 6975P-C).", "Our DFT code, HSE06 single point with band energies (16 atoms, 3×3×3 k-mesh, bands at 1 k-point): 46 s on 16 vCPUs (AMD EPYC).", "Our DFT code, r²SCAN single point with band energies (16 atoms, 4×4×4 k-mesh, bands at 4 k-points): 11 s on 4 vCPUs (AMD EPYC).", "Our DFT code, r²SCAN DFPT Γ-point phonons, permittivity and Born charges with their ground state (16 atoms, 4×4×4 k-mesh, 4×4×4 k-mesh for the density and further k-points of its own for the field's response): 81 s on 16 vCPUs (AMD EPYC).", "pydefect, finite-size charge corrections, 16 runs: 1 to 4 s each on 4 vCPUs, summing to 42 s.", "Its runs, timed or not, include those on the perfect crystal, and the semilocal search for the defect's structures."]}}